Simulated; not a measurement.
{"title": "Later ligand exchange, on hydroxylated monoclinic HfO₂(001), with 7.6 bridging OH per nm²: first Hf(NMe₂)₄ binds at O–H and loses NMe₂ as HNMe₂; then the grafted group loses NMe₂ as HNMe₂ to another O–H; and in this step the grafted group loses NMe₂ as HNMe₂ to another O–H", "sort": "later ligand exchange", "process": "Steps of this sort occur in a precursor's half-cycle of atomic layer deposition. These molecules and this surface are one of many combinations that were calculated for comparison, and need not be a working process.", "equation": "O–H* + (O)₂Hf(NMe₂)₂* → (O)₃Hf(NMe₂)* + HNMe₂", "notation": "A star marks what is bound to the surface. The atoms before a grafted atom count the surface's hydrogens that its ligands have taken, and it may be bonded to more. NMe₂ is dimethylamido.", "surface": "hydroxylated monoclinic HfO₂(001), with 7.6 bridging OH per nm², carrying the product of O–H* + Hf(NMe₂)₄ → O–Hf(NMe₂)₃* + HNMe₂, and then of O–H* + O–Hf(NMe₂)₃* → (O)₂Hf(NMe₂)₂* + HNMe₂. Its Hf atom is bonded to three O of the face's own", "molecules": ["Hf(NMe₂)₄, tetrakis(dimethylamido)hafnium (TDMAH)", "HNMe₂, dimethylamine"], "series": [{"series": "on several surfaces: first Hf(NMe₂)₄ binds at X–H and loses NMe₂ as HNMe₂; then the grafted group loses NMe₂ as HNMe₂ to another X–H; and in this step the grafted group loses NMe₂ as HNMe₂ to another X–H", "what_changes": "the surface", "here": "hydroxylated monoclinic HfO₂(001), with 7.6 bridging OH per nm²"}, {"series": "on hydroxylated monoclinic HfO₂(001), with 7.6 bridging OH per nm²: first M(NMe₂)₄ binds at O–H and loses NMe₂ as HNMe₂; then the grafted group loses NMe₂ as HNMe₂ to another O–H; and in this step the grafted group loses NMe₂ as HNMe₂ to another O–H", "what_changes": "the central atom M", "here": "Hf"}, {"series": "on hydroxylated monoclinic HfO₂(001), with 7.6 bridging OH per nm²: first HfL₄ binds at O–H and loses L as HL; then the grafted group loses L as HL to another O–H; and in this step the grafted group loses L as HL to another O–H", "what_changes": "the ligand L", "here": "NMe₂"}, {"series": "on hydroxylated monoclinic HfO₂(001), with 7.6 bridging OH per nm²: Hf(NMe₂)₄ loses one NMe₂ after another, the first as it arrives from the gas", "what_changes": "the number of ligands already lost", "here": 2}], "method": {"slab": "The slab was cut from the bulk crystal, with 4 trilayers, of which the lowest is held. Water was split on it, at places that were sought with the learned potential PET-MAD and ranked in r²SCAN+rVV10. Its back has the same ending, which is held too. The cell has r²SCAN+rVV10's own lattice constants. For this record DFT relaxed all but the 36 held atoms of the slab's 137 (Hf₃₃C₄H₂₆N₂O₇₂), in a periodic cell of 10.18 by 10.37 Å at 90° (1.06 nm²) that is 27.5 Å high.", "dft": "Plane-wave PAW DFT in our DFT code, with a cutoff of 540 eV (around which the plane waves fade out), the Γ point alone, Gaussian smearing of 0.01 eV and a dipole correction. Each gas is one molecule in a box, at the same cutoff. Structures were converged on r²SCAN+rVV10's own forces, to 0.03 eV/Å unless a doubt says otherwise, by our optimiser, in which a learned potential only chooses the next point. Each energy is then a single point with a search for lower electronic states, magnetic ones included. The values in HSE06-D3(BJ), rev-vdW-DF2, RPBE and ωB97M-V are such single points on r²SCAN+rVV10's structures, and not those methods' own minima or saddles. RPBE has no dispersion term, so can put a state that dispersion binds, as it does a large adsorbed molecule, far too high.", "search": "Paths were searched with the potential PET-MAD (PET-MAD-S 1.6, learned from r²SCAN without spin), with D3(BJ) added. From 26 choices of reacting atoms it relaxed 253 poses with the bonds half made, tried to climb from 35 of them to saddles, and drove the bonds from 20 other starts, and found 44 paths, repeats included. The choices were of these sorts: at an OH bonded to two Hf, with that group's own hydrogen; at an OH bonded to two Hf, with the proton of a neighbour, an OH bonded to two Hf; at an O atom bonded to three Hf, with the proton of a neighbour, an OH bonded to two Hf; at an O atom bonded to two Hf, with the proton of a neighbour, an OH bonded to two Hf; with the proton of an OH bonded to two Hf, the Hf keeping the bonds that it has. A second learned potential made 189 further searches for saddles. The path that is given began as the second potential's proposal. 7 of the lowest paths were then tried in DFT. The record gives one that runs downhill from the gas if there is one, and otherwise the lowest, preferring those without side reactions. Each saddle has a negative curvature in DFT, and was followed down on both sides. A lower path, or another reaction altogether, may exist.", "zero_point_terms": "They are harmonic, from the vibrations of 18 atoms at and around the reacting bonds, with all the others held. Each is for r²SCAN+rVV10's own states, and needn't suit a method whose value is between others.", "warnings": "The optimiser's points go through the program's interface for dynamics, which can warn of a trajectory's energy whenever the search jumps to an unrelated structure. A real change of electronic state at a given structure shows against its single point, and is then listed as a doubt."}, "known_errors": ["This sort of step missed our check against measurements. Against 4 measured apparent activation energies, of silanes with silica's OH and of water with Al–CH₃, with zero-point terms added, r²SCAN+rVV10 was off by 0.27 eV on average (31% of their mean size), and too low in 2. On the same structures the error was 0.26 eV (30%) in HSE06-D3(BJ), 0.28 eV (33%) in rev-vdW-DF2, 0.48 eV (56%) in RPBE. Of 5 differences over 0.3 eV between those cases, r²SCAN+rVV10 had the right sign in 3, and was off by 0.45 eV (55%) on average. One reference was measured in supercritical CO₂, and one is our slope through two measured rates. No barrier of a metal precursor, or on a nitride, was checked. As a rough test of energies, one molecule's ligand exchanges in r²SCAN+rVV10 released this share of a whole cycle's measured heat, which includes the film's condensation: 72% for Al₂O₃.", "In 97 random steps of this kind, searched with one potential, a second search with twice the tries found a path more than 0.1 eV lower, or one with no barrier, in 16, where barriers averaged 0.9 eV. Three slower ones hadn't ended, and neither search can find a mechanism that wasn't among its routes.", "On our structures, mostly of non-metals, VASP's single points repeated 133 of r²SCAN+rVV10's barriers to 0.008 eV on average (1% of their mean size), and 159 reaction energies to 0.012 eV (1%). A finer k-mesh moved such values by under 0.01 eV on average (under 1%), and by 0.17 eV at most.", "Energies are electronic ones, extrapolated to no smearing, with no zero-point, thermal or entropy terms and no spin–orbit coupling. They hold for this slab and coverage, and the slab's size wasn't varied for this case."], "doubts": ["Some of these results are doubtful; see the notes after them."], "reacting_bonds": {"site_and_mechanism": "at an OH bonded to two Hf, with that group's own hydrogen", "bonds_to_form": ["H116–N121", "Hf119–O113"], "bonds_to_break": ["O113–H116"], "bonds_free_to_break_or_stay": ["Hf98–N121", "Hf119–N121"]}, "outcome": "One saddle was found on the path. The path's largest rise is from the path's end to the products apart.", "values": [{"quantity": "barrier", "definition": "The energy of the saddle less that of the surface before the step. The path itself starts 0.24 eV above the latter, and no barrier between those two was calculated.", "eV": {"r²SCAN+rVV10": 0.8, "HSE06-D3(BJ)": 0.76, "rev-vdW-DF2": 0.6, "RPBE": 0.15, "ωB97M-V": 0.91}, "agreement": "The slab's 4 methods with dispersion span 0.31 eV, or 39% of r²SCAN+rVV10's value.", "zero_point_term_to_add_eV": {"r²SCAN+rVV10": -0.13}}, {"quantity": "reverse barrier", "definition": "The energy of the saddle less that of the path's end.", "eV": {"r²SCAN+rVV10": 1.15, "HSE06-D3(BJ)": 1.14, "rev-vdW-DF2": 1.13, "RPBE": 1.25, "ωB97M-V": 1.23}, "agreement": "The slab's 4 methods with dispersion span 0.10 eV, or 9% of r²SCAN+rVV10's value.", "zero_point_term_to_add_eV": {"r²SCAN+rVV10": -0.17}}, {"quantity": "largest rise", "definition": "Each method's own largest rise from one state to a later one, between the reactants and the products, among the states that it calculated. In r²SCAN+rVV10 it's from the path's end to the products apart.", "eV": {"r²SCAN+rVV10": 1.21, "HSE06-D3(BJ)": 1.19, "rev-vdW-DF2": 1.07, "RPBE": 0.21, "ωB97M-V": 1.23}, "agreement": "The slab's 4 methods with dispersion span 0.16 eV, or 13% of r²SCAN+rVV10's value.", "zero_point_term_to_add_eV": {"r²SCAN+rVV10": -0.09}}, {"quantity": "reaction energy", "definition": "The energy of the products apart less that of the surface before the step. It's negative where the step releases energy. The surface after was relaxed from this path's end, and may not be in its lowest form.", "eV": {"r²SCAN+rVV10": 0.85, "HSE06-D3(BJ)": 0.8, "rev-vdW-DF2": 0.54, "RPBE": -0.89, "ωB97M-V": 0.92}, "agreement": "The slab's 4 methods with dispersion agree on the sign, and span 0.38 eV, or 45% of r²SCAN+rVV10's value. RPBE, without dispersion, has the opposite sign to r²SCAN+rVV10.", "zero_point_term_to_add_eV": {"r²SCAN+rVV10": -0.05}}, {"quantity": "reaction energy before anything leaves", "definition": "The energy of the path's end less that of the surface before the step.", "eV": {"r²SCAN+rVV10": -0.36, "HSE06-D3(BJ)": -0.39, "rev-vdW-DF2": -0.53, "RPBE": -1.1, "ωB97M-V": -0.31}, "agreement": "The slab's 4 methods with dispersion agree on the sign, and span 0.22 eV, or 61% of r²SCAN+rVV10's value. RPBE, without dispersion, has the same sign as r²SCAN+rVV10.", "zero_point_term_to_add_eV": {"r²SCAN+rVV10": 0.04}}, {"quantity": "desorption energy of what leaves", "definition": "The energy of the products apart less that of the path's end. It includes the surface's relaxation afterwards, and no barrier to it was searched for.", "eV": {"r²SCAN+rVV10": 1.21, "HSE06-D3(BJ)": 1.19, "rev-vdW-DF2": 1.07, "RPBE": 0.21, "ωB97M-V": 1.23}, "agreement": "The slab's 4 methods with dispersion agree on the sign, and span 0.16 eV, or 13% of r²SCAN+rVV10's value. RPBE, without dispersion, has the same sign as r²SCAN+rVV10.", "zero_point_term_to_add_eV": {"r²SCAN+rVV10": -0.09}}], "rate_constants": {"about": "log₁₀ of rates in s⁻¹ over one saddle at one site, by harmonic transition-state theory. Each takes its method's energies, and r²SCAN+rVV10's quantum vibrations of the atoms that the zero-point terms cover, with those under 50 cm⁻¹ raised to that. The spread is that of the methods with dispersion. It isn't the whole error, since tunnelling, other paths, anharmonic motion and the other atoms' entropy are left out. None is given where a barrier is too low for the theory, or from a molecule that the method binds by under 3kT. They haven't been checked against measurements, and aren't rates of growth or etching.", "tables": [{"of": "From the surface before the step over the saddle. Another stretch of the step rises by more than this barrier, so the whole step can be slower.", "rates": [{"celsius": 100, "log10_per_second": {"r²SCAN+rVV10": 4.3, "HSE06-D3(BJ)": 4.9, "rev-vdW-DF2": 7.0, "RPBE": null, "ωB97M-V": 2.7}, "spread_in_decades": 4.3}, {"celsius": 200, "log10_per_second": {"r²SCAN+rVV10": 6.3, "HSE06-D3(BJ)": 6.8, "rev-vdW-DF2": 8.4, "RPBE": null, "ωB97M-V": 5.1}, "spread_in_decades": 3.3}, {"celsius": 300, "log10_per_second": {"r²SCAN+rVV10": 7.6, "HSE06-D3(BJ)": 8.0, "rev-vdW-DF2": 9.4, "RPBE": null, "ωB97M-V": 6.6}, "spread_in_decades": 2.8}, {"celsius": 400, "log10_per_second": {"r²SCAN+rVV10": 8.5, "HSE06-D3(BJ)": 8.8, "rev-vdW-DF2": 10.0, "RPBE": null, "ωB97M-V": 7.7}, "spread_in_decades": 2.3}]}, {"of": "Backwards from the path's end over the saddle. The molecule can desorb instead, so this doesn't rank gases by how readily they react.", "rates": [{"celsius": 100, "log10_per_second": {"r²SCAN+rVV10": -0.6, "HSE06-D3(BJ)": -0.5, "rev-vdW-DF2": -0.3, "RPBE": -1.9, "ωB97M-V": -1.7}, "spread_in_decades": 1.4}, {"celsius": 200, "log10_per_second": {"r²SCAN+rVV10": 2.2, "HSE06-D3(BJ)": 2.3, "rev-vdW-DF2": 2.5, "RPBE": 1.2, "ωB97M-V": 1.4}, "spread_in_decades": 1.1}, {"celsius": 300, "log10_per_second": {"r²SCAN+rVV10": 4.1, "HSE06-D3(BJ)": 4.2, "rev-vdW-DF2": 4.3, "RPBE": null, "ωB97M-V": 3.4}, "spread_in_decades": 0.9}, {"celsius": 400, "log10_per_second": {"r²SCAN+rVV10": 5.4, "HSE06-D3(BJ)": 5.5, "rev-vdW-DF2": 5.6, "RPBE": null, "ωB97M-V": 4.9}, "spread_in_decades": 0.7}]}]}, "notes": ["A separate search over sites and conformers found no product of this equation alone that lies more than 0.05 eV below this path's."], "states": {"about": "All of these are r²SCAN+rVV10's, unless a key names another method. An atom's number is its place in the cell, and a bonded neighbour is any atom within about 1.3 times the sum of the covalent radii, which at a saddle can be a mere contact. Energies count from the surface before the step, with any arriving gas far away. An imaginary wavenumber is from DFT's curvature along a direction that the optimiser's model gave, so its size is a lower limit. A slab's gap and edges are those of the whole thin slab at its k-points, surface states and underside included, so they aren't the material's own. Where a molecule has no bound empty level, its LUMO is a state of its box. The dipole is the whole cell's, and is positive where its positive end is on top.", "in_order": [{"state": "the surface before the step", "is": "a minimum", "energy_eV": 0.0, "lengths_Å": {"H116–N121": 3.21, "Hf119–O113": 4.1, "O113–H116": 0.96, "Hf98–N121": 2.35, "Hf119–N121": 2.2}, "bonded_neighbours_Å": {"Hf98": "O107 2.00, O92 2.09, O113 2.16, O86 2.19, O103 2.20, O83 2.36, N121 2.35", "O113": "H116 0.96, Hf94 2.15, Hf98 2.16", "H116": "O113 0.96", "Hf119": "O108 2.00, O103 2.03, O112 2.03, N130 2.04, N121 2.20", "N121": "C120 1.46, C122 1.47, Hf119 2.20, Hf98 2.35"}, "bader_charges_e": {"Hf98": 2.7, "O113": -1.27, "H116": 0.59, "Hf119": 2.56, "N121": -1.28}, "gap_eV": {"r²SCAN+rVV10": 3.45, "HSE06-D3(BJ)": 4.48}, "band_edges_from_the_vacuum_eV": {"r²SCAN+rVV10": {"highest_filled": -5.08, "lowest_empty": -1.64}, "HSE06-D3(BJ)": {"highest_filled": -5.71, "lowest_empty": -1.22}}, "dipole_e_Å": 0.38}, {"state": "the path's start", "is": "a minimum", "energy_eV": 0.24, "lengths_Å": {"H116–N121": 3.32, "Hf119–O113": 2.13, "O113–H116": 0.96, "Hf98–N121": 5.03, "Hf119–N121": 2.07}, "other_bonds_since_the_reactants": "Hf94–O113 parted"}, {"state": "the saddle", "is": "a saddle", "energy_eV": 0.8, "lengths_Å": {"H116–N121": 1.53, "Hf119–O113": 2.12, "O113–H116": 1.09, "Hf98–N121": 4.45, "Hf119–N121": 2.21}, "angles_deg": {"O113–H116–N121": 142, "Hf98–N121–H116": 25, "Hf119–N121–H116": 68, "H116–O113–Hf119": 78, "N121–Hf119–O113": 70}, "imaginary_wavenumber_per_cm": 465, "bonded_neighbours_Å": {"Hf98": "O92 1.97, O107 2.02, O113 2.05, O103 2.08, O86 2.15, O83 2.34", "O113": "H116 1.09, Hf98 2.05, Hf119 2.12", "H116": "O113 1.09, Hf119 2.17", "Hf119": "N130 2.04, N121 2.21, O112 2.07, O103 2.10, O113 2.12, O108 2.22, H116 2.17", "N121": "C120 1.45, C122 1.46, Hf119 2.21"}, "bader_charges_e": {"Hf98": 2.68, "O113": -1.32, "H116": 0.58, "Hf119": 2.59, "N121": -1.26}, "gap_eV": {"r²SCAN+rVV10": 2.63, "HSE06-D3(BJ)": 3.6}, "dipole_e_Å": -0.05, "other_bonds_since_the_reactants": "Hf94–O113 parted"}, {"state": "the path's end", "is": "a minimum", "energy_eV": -0.36, "lengths_Å": {"H116–N121": 1.02, "Hf119–O113": 1.96, "O113–H116": 3.28, "Hf98–N121": 4.9, "Hf119–N121": 2.39}, "bonded_neighbours_Å": {"Hf98": "O92 1.98, O113 2.00, O107 2.03, O103 2.09, O86 2.21, O83 2.40", "O113": "Hf119 1.96, Hf98 2.00", "H116": "N121 1.02", "Hf119": "O113 1.96, O103 2.11, O112 2.11, O108 2.17, N130 2.06, N121 2.39", "N121": "H116 1.02, C122 1.47, C120 1.47, Hf119 2.39"}, "bader_charges_e": {"Hf98": 2.66, "O113": -1.28, "H116": 0.38, "Hf119": 2.6, "N121": -1.1}, "gap_eV": {"r²SCAN+rVV10": 2.9, "HSE06-D3(BJ)": 3.9}, "dipole_e_Å": 0.41, "other_bonds_since_the_reactants": "Hf94–O113 parted"}, {"state": "the surface after the step", "is": "a minimum", "lengths_Å": {"Hf119–O113": 1.94}, "bonded_neighbours_Å": {"Hf98": "O92 1.99, O107 2.00, O113 2.01, O103 2.13, O86 2.21, O83 2.38", "O113": "Hf119 1.94, Hf98 2.01", "Hf119": "O113 1.94, O108 2.08, O103 2.08, O112 2.09, N130 2.03"}, "bader_charges_e": {"Hf98": 2.65, "O113": -1.28, "Hf119": 2.56}, "gap_eV": {"r²SCAN+rVV10": 2.88, "HSE06-D3(BJ)": 3.89}, "band_edges_from_the_vacuum_eV": {"r²SCAN+rVV10": {"highest_filled": -5.21, "lowest_empty": -2.33}, "HSE06-D3(BJ)": {"highest_filled": -5.83, "lowest_empty": -1.94}}, "dipole_e_Å": -0.04, "other_bonds_since_the_reactants": "Hf94–O113 parted"}, {"state": "the leaving gas", "is": "a molecule of C₂H₇N", "lengths_Å": {"H116–N121": 1.01}, "bonded_neighbours_Å": {"H116": "N121 1.01", "N121": "H116 1.01, C120 1.45, C122 1.45"}, "bader_charges_e": {"H116": 0.34, "N121": -1.03}, "homo_lumo_gap_eV": {"r²SCAN+rVV10": 5.15, "HSE06-D3(BJ)": 5.6}}]}, "structures": {"about": "Positions in Å of the reacting groups and the atoms that hold them, with the vacuum along +z. The slab is periodic in its plane, so two bonded atoms may be printed a cell apart. The minima and saddles are r²SCAN+rVV10's.", "the path's start": "O83 2.75 1.31 14.18; O86 3.14 -1.23 14.66; O92 5.02 1.79 15.22; Hf98 3.93 0.30 15.90; O103 5.49 -0.97 16.25; O107 2.29 1.18 16.69; O108 7.43 1.25 16.75; O112 7.99 -1.27 16.97; O113 4.59 0.57 17.92; H116 4.07 1.04 18.57; Hf119 6.50 -0.36 18.10; C120 7.21 2.18 19.75; N121 7.17 0.74 19.72; C122 7.54 0.21 21.02; H123 6.82 2.62 18.83; H124 8.23 2.58 19.89; H125 6.60 2.58 20.58; H126 7.49 -0.87 21.04; H127 8.56 0.52 21.31; H128 6.86 0.59 21.81; N130 6.07 -2.15 18.98", "the saddle": "O83 2.75 1.33 14.17; O86 3.14 -1.22 14.68; O92 5.04 1.78 15.21; Hf98 3.91 0.34 15.95; O103 5.44 -1.03 16.28; O107 2.19 1.15 16.65; O108 7.49 1.26 16.79; O112 7.96 -1.25 16.95; O113 4.57 0.72 17.86; H116 4.95 1.06 18.82; Hf119 6.43 -0.29 17.97; C120 6.57 2.52 19.65; N121 6.22 1.11 19.67; C122 6.18 0.64 21.05; H123 6.46 2.94 18.65; H124 7.61 2.70 19.97; H125 5.93 3.10 20.32; H126 5.86 -0.40 21.09; H127 7.16 0.71 21.54; H128 5.47 1.24 21.65; N130 6.17 -1.98 19.10", "the path's end": "O83 2.74 1.34 14.17; O86 3.14 -1.22 14.68; O92 5.06 1.77 15.18; Hf98 3.94 0.36 16.01; O103 5.41 -1.09 16.32; O107 2.18 1.13 16.65; O108 7.52 1.30 16.79; O112 7.89 -1.23 16.96; O113 4.68 0.84 17.80; H116 6.54 0.83 20.50; Hf119 6.38 -0.14 17.94; C120 6.45 2.70 19.71; N121 6.97 1.33 19.73; C122 8.43 1.29 19.94; H123 5.37 2.66 19.57; H124 6.89 3.24 18.87; H125 6.69 3.23 20.64; H126 8.76 0.25 19.98; H127 8.92 1.78 19.10; H128 8.72 1.79 20.86; N130 6.23 -1.53 19.46"}, "notes_on_the_results": {"doubts": ["The step draws O108 and O113, which are to hold Hf119, from 5.5 to 2.9 Å apart. Its energies include any strain of that, and may be far lower at a closer pair."]}, "run_times": ["search for the lowest product with the learned potential PET-MAD and D3(BJ), 3 runs (137 to 157 atoms): 950 to 1,006 s each on 16 vCPUs (AMD EPYC, Intel Xeon).", "first guesses at the step's saddles with the learned potential PET-MAD and D3(BJ), 3 runs (137 to 157 atoms): 524 to 1,152 s each on 16 vCPUs (AMD EPYC, Intel Xeon).", "relaxations with a learned potential, and not DFT, 3 runs (127 to 147 atoms): 23 to 73 s each on one shared H100.", "checks of the proposed structures with the learned potential PET-MAD and D3(BJ), 4 runs (137 to 157 atoms): 141 to 233 s each on 8 vCPUs (AMD EPYC, Intel Xeon).", "r²SCAN+rVV10 relaxation in our DFT code, with the learned potential PET-MAD choosing the steps, 17 runs (120 to 147 atoms): 39 to 712 s each on 16 vCPUs (AMD EPYC, Intel Xeon, Intel Xeon 6975P-C).", "r²SCAN+rVV10 single point in our DFT code, with a search for lower electronic states, 22 runs (120 to 147 atoms): 86 to 429 s each on 16 vCPUs (AMD EPYC, Intel Xeon).", "r²SCAN+rVV10 relaxation of a molecule in our DFT code, with the learned potential PET-MAD choosing the steps (37 atoms): 97 s on 16 vCPUs (AMD EPYC).", "r²SCAN+rVV10 single point of a molecule in our DFT code, with a search for lower electronic states (37 atoms): 53 s on 16 vCPUs (AMD EPYC).", "search for the step's paths with the learned potential PET-MAD and D3(BJ) (137 atoms): 9,416 s on 16 vCPUs (AMD EPYC).", "searches for saddles and their ends with a learned potential, and not DFT, 3 runs (137 atoms): 35 to 302 s each on one shared H100.", "turning groups about their bonds, with no energies: 4 s on 4 vCPUs (AMD EPYC).", "r²SCAN+rVV10 search for saddles and their ends in our DFT code, with the learned potential PET-MAD choosing the steps (137 atoms): 2,775 s on 16 vCPUs (Intel Xeon).", "r²SCAN+rVV10 relaxation of a molecule in our DFT code, with the learned potential PET-MAD choosing the steps, 2 runs (10 atoms): 26 to 65 s each on 8 vCPUs (AMD EPYC, Intel Xeon).", "r²SCAN+rVV10 single point of a molecule in our DFT code, with a search for lower electronic states, 2 runs (10 atoms): 25 to 65 s each on 8 vCPUs (AMD EPYC, Intel Xeon).", "rev-vdW-DF2 single point of a molecule in our DFT code, with a search for lower electronic states (10 atoms): 47 s on 8 vCPUs (Intel Xeon).", "RPBE single point of a molecule in our DFT code, with a search for lower electronic states (10 atoms): 29 s on 8 vCPUs (Intel Xeon).", "HSE06-D3(BJ) single point of a molecule in our DFT code, with a search for lower electronic states (10 atoms): 60 s on 8 vCPUs (Intel Xeon).", "ωB97M-V single point of a molecule in our DFT code, with a search for lower electronic states (10 atoms): 152 s on 8 vCPUs (Intel Xeon).", "rev-vdW-DF2 single point in our DFT code, with a search for lower electronic states (137 atoms): 85 s on 16 vCPUs (AMD EPYC).", "RPBE single point in our DFT code, with a search for lower electronic states (137 atoms): 110 s on 16 vCPUs (Intel Xeon).", "HSE06-D3(BJ) single point in our DFT code, with a search for lower electronic states (137 atoms): 660 s on 16 vCPUs (Intel Xeon).", "ωB97M-V single point in our DFT code, with a search for lower electronic states (137 atoms): 1,267 s on 16 vCPUs (AMD EPYC).", "rev-vdW-DF2 single points on 3 structures in our DFT code, with a search for lower electronic states (137 atoms): 180 s on 16 vCPUs (AMD EPYC).", "RPBE single points on 3 structures in our DFT code, with a search for lower electronic states (137 atoms): 190 s on 16 vCPUs (AMD EPYC).", "HSE06-D3(BJ) single points on 3 structures in our DFT code, with a search for lower electronic states (137 atoms): 2,022 s on 16 vCPUs (Intel Xeon).", "ωB97M-V single points on 3 structures in our DFT code, with a search for lower electronic states (137 atoms): 3,670 s on 16 vCPUs (AMD EPYC).", "r²SCAN+rVV10 force constants by finite differences in our DFT code, 4 runs (127 to 137 atoms): 989 to 2,367 s each on 16 vCPUs (AMD EPYC, Intel Xeon).", "r²SCAN+rVV10 force constants by finite differences in our DFT code (10 atoms): 555 s on 8 vCPUs (Intel Xeon)."]}